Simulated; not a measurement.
{"reaction": "RuCp(dmpd) + H2 → RuCpH + Hdmpd", "what": "Exchange of dmpd in (cyclopentadienyl)(2,4-dimethylpentadienyl)ruthenium with H2, in the gas", "ligands": {"Cp": "cyclopentadienyl", "dmpd": "2,4-dimethylpentadienyl"}, "about": "Each species is calculated as one uncharged molecule in vacuum, in its lowest form found, whatever its form in a real solid, liquid or vapour. Molecules are chosen to fill series, and some have never been made.", "series": ["Exchange of dmpd in Ru(dmpd)Z with H2, in the gas"], "method": {"program": "The DFT code, in Gaussian basis sets, with all electrons and scalar relativity (X2C).", "structures": "Shapes, conformers and spins were searched with the learned potential OrbMol-v2. The lowest few of each spin were then relaxed in PBE0-D3(BJ), which also gave the harmonic vibrations. That used x2c-TZVPPall on C and H, and the energies' basis on other atoms.", "energies": "Single points on those structures, each with a search for lower electronic states, in x2c-TZVPPall (quadruple zeta from K on) with added diffuse functions, and with no counterpoise correction. Open shells are unrestricted, and so is a singlet where that lowers it. Each species has the spin that is lowest in ωB97M-V, which is the main method. ωB97M(2) is a double hybrid. Its second-order term can fail badly for a partly filled d shell, above all in the first row.", "CCSD(T)": "On restricted Hartree–Fock orbitals, in x2c-TZVPPall, plus MP2's change on going to x2c-QZVPPall with added diffuse functions. Hf to Hg instead have cc-pwCVTZ-PP and cc-pwCVQZ-PP, with core potentials. The valence is correlated, with any shells just under it, and the rest is frozen. It isn't extrapolated to a complete basis.", "thermal_terms": "An ideal gas at 1 bar, of rigid rotors with PBE0-D3(BJ)'s unscaled harmonic vibrations. The entropy of modes under about 100 cm⁻¹ is damped by Grimme's formula. Only one conformer counts, so entropies and free energies of floppy molecules are rough. All the methods share these terms, and the spin–orbit shift.", "charges_and_bond_orders": "Intrinsic charges and spin populations come from the DFT code's own form of intrinsic atomic orbitals, and bond orders are Wiberg–Mayer indices in similar orbitals.", "spin_orbit_coupling": "Its shift is that of self-consistent two-component PBE0, in a triple-zeta basis with spin–orbit core potentials on heavy atoms. A light degenerate radical has its first-order lowering instead, and a free F, Cl or Br atom has its hydride's shift plus that lowering (an atom's from the DFT code's built-in PBE atom)."}, "check_against_measurements": "This reaction counts as unchecked, as the check had too few cases like it. On 30 measured exchange enthalpies (nearly all the mean, per ligand, of replacing all of a centre's halides, methyls or hydrides with HF or water), ωB97M-V is off by a mean of 5 kJ/mol (11%), and passes the marks that were set beforehand.", "check_of_the_search": "Of 139 random reactions that were searched again, with 2.5 times the effort and other random starts, 0 of 263 species and 2 of 32 saddles came out over 4 kJ/mol lower. The largest fall in a barrier was 41 kJ/mol (13%). The reaction enthalpies moved by a mean of 0.1 kJ/mol (0.04%). That leaves out 1 whose repeat hadn't ended.", "doubts": ["Some of these results are doubtful; see the notes after them."], "products_less_reactants": {"enthalpy_at_298_K_kJ_per_mol": {"ωB97M-V": 267.9, "PBE0-D3(BJ)": 274.9, "r²SCAN-D4": 283.5, "ωB97M(2)": 310.4, "CCSD(T)": 295.6}, "agreement": "The 5 values agree on its sign. They span 42 kJ/mol, or 16% of ωB97M-V's.", "its_parts_kJ_per_mol": {"ωB97M-V electronic energy": 261.5, "spin–orbit shift": -0.7, "PBE0-D3(BJ) zero-point energy": 9.5, "heating to 298 K": -2.4}, "PBE0-D3(BJ)_entropy_at_298_K_J_per_mol_K": 112, "ωB97M-V_Gibbs_energy_at_1_bar_kJ_per_mol": {"298 K": 235, "500 K": 213, "700 K": 193}, "D3(BJ)_dispersion's_part_of_PBE0's_value_kJ_per_mol": 23.9}, "barrier": {"path": "One step, in the reactant's spin, in which one molecule of the co-reactant binds to the centre, and passes a hydrogen to the leaving ligand's donor atom. No other mechanism was searched, and one may be faster. Oxidative addition followed by reductive elimination, a common path on a centre with d electrons to spare, wasn't searched.", "search": "It's the lowest found in 24 tries with the learned potential OrbMol-v2, refined in PBE0-D3(BJ). It was followed downhill to both sides in PBE0-D3(BJ) too.", "check_against_measurements": "This kind of step is unchecked, as the check had no such case. A check on 9 measured activation energies (of β-hydride elimination from alkyls of B, Al and Ga, and of the decay of SiH4, Si2H6 and GeH4) missed its marks, as only 5 gave a saddle in PBE0. With ωB97M-V added for such saddles, 9 of the same cases give one, and ωB97M-V is off by a mean of 10 kJ/mol (6.3%), and most on Si2H6, whose saddle lies under its products. Its changes between like molecules are 83% off, and too few are clear for a verdict.", "notes": ["In enthalpy the saddle lies below the separate products, so parting those takes more than this barrier."], "from_the_separate_reactants_to_the_saddle_without_tunnelling": {"enthalpy_at_298_K_kJ_per_mol": {"ωB97M-V": 191.4, "PBE0-D3(BJ)": 170.3, "r²SCAN-D4": 164.4, "ωB97M(2)": 198.7, "CCSD(T)": 200.2}, "agreement": "The 5 values agree on its sign. They span 36 kJ/mol, or 19% of ωB97M-V's.", "its_parts_kJ_per_mol": {"ωB97M-V electronic energy": 193.9, "spin–orbit shift": -0.3, "PBE0-D3(BJ) zero-point energy": 3.9, "heating to 298 K": -6.1}, "PBE0-D3(BJ)_entropy_at_298_K_J_per_mol_K": -107, "ωB97M-V_Gibbs_energy_at_1_bar_kJ_per_mol": {"298 K": 223, "500 K": 246, "700 K": 270}, "D3(BJ)_dispersion's_part_of_PBE0's_value_kJ_per_mol": -5.4}, "saddle_in_PBE0-D3(BJ)": {"imaginary_wavenumber_cm⁻¹": 1648, "breaking": [{"bond": "H–H", "length_Å": 1.032, "order": 0.39}, {"bond": "Ru–C", "length_Å": 3.429, "order": 0.12}], "forming": [{"bond": "C–H", "length_Å": 1.457, "order": 0.36}, {"bond": "Ru–H", "length_Å": 1.708, "order": 0.39}], "moving_hydrogen's_intrinsic_charge_e": 0.19, "centre's_intrinsic_charge_e": 0.56, "atoms_Å": "Ru 0.000 0.000 0.000; C -2.074 0.455 -0.535; C -1.407 -0.170 -1.622; C -0.324 0.680 -2.031; C -0.331 1.807 -1.166; C -1.419 1.682 -0.256; H -2.928 0.056 -0.011; H -1.680 -1.112 -2.070; H 0.348 0.511 -2.856; H 0.368 2.629 -1.199; H -1.691 2.391 0.510; C 2.642 -1.817 1.213; C 2.731 -0.430 1.110; C 3.935 0.165 0.457; C 1.681 0.470 1.430; C 0.419 0.219 2.085; C -0.191 1.343 2.872; C -0.283 -0.992 1.938; H 2.042 -2.261 1.998; H 3.480 -2.409 0.866; H 4.684 0.379 1.227; H 4.387 -0.533 -0.247; H 3.698 1.096 -0.057; H 1.972 1.517 1.409; H 0.082 2.318 2.465; H -1.278 1.264 2.895; H 0.169 1.302 3.905; H -1.279 -1.027 2.367; H 0.191 -1.955 1.847; H 0.906 -1.359 -0.500; H 1.596 -1.636 0.216"}}, "rates": {"method": "Transition-state theory for this one path, with no tunnelling or recrossing, for a free precursor molecule in 100 Pa of the co-reactant. It's capped where the step or its reverse would outrun the collisions of hard spheres 5 Å across. Oxidative addition followed by reductive elimination, a common path on a centre with d electrons to spare, wasn't searched. It's the forward rate alone, in the high-pressure limit, so a small molecule at a reactor's pressure can be far slower, and a surface far faster. The rates aren't checked against measurements, and an error of 10 kJ/mol changes one 8-fold at 300 °C. The methods share their entropies, whose error can be tenfold too, and isn't in the spread.", "200 °C": {"log10_of_the_rate_per_s": {"ωB97M-V": -17.1, "PBE0-D3(BJ)": -17.9, "r²SCAN-D4": -18.9, "ωB97M(2)": -21.8, "CCSD(T)": -20.2}, "spread_across_methods_in_powers_of_ten": 4.7, "in_ωB97M-V": {"set_by": "the products' parting", "ΔH_kJ_per_mol": 265, "log10_of_the_prefactor_of_exp(−ΔH/RT)_per_s": 12.1}}, "300 °C": {"log10_of_the_rate_per_s": {"ωB97M-V": -13.2, "PBE0-D3(BJ)": -12.7, "r²SCAN-D4": -13.5, "ωB97M(2)": -16.0, "CCSD(T)": -14.6}, "spread_across_methods_in_powers_of_ten": 3.2, "in_ωB97M-V": {"set_by": "the saddle", "ΔH_kJ_per_mol": 189, "log10_of_the_prefactor_of_exp(−ΔH/RT)_per_s": 4.0}}, "400 °C": {"log10_of_the_rate_per_s": {"ωB97M-V": -10.6, "PBE0-D3(BJ)": -9.1, "r²SCAN-D4": -9.8, "ωB97M(2)": -11.9, "CCSD(T)": -11.3}, "spread_across_methods_in_powers_of_ten": 2.8, "in_ωB97M-V": {"set_by": "the saddle", "ΔH_kJ_per_mol": 189, "log10_of_the_prefactor_of_exp(−ΔH/RT)_per_s": 4.1}}}, "species": [{"species": "RuCp(dmpd)", "name": "(cyclopentadienyl)(2,4-dimethylpentadienyl)ruthenium", "formula": "C12H16Ru", "spin": "singlet", "spins_tried": ["singlet", "triplet", "quintet"], "starts_relaxed": {"by the learned potential": 46, "by DFT, until clearly higher": 7}, "in_PBE0-D3(BJ)": {"bonds_to_the_centre": [{"ligand": "Cp", "count": 1, "binds": "by 5 of its 5 possible donor atoms", "distances_Å": {"Ru–C": [2.167, 2.185, 2.187, 2.237, 2.238]}, "sum_of_those_bonds'_orders": 1.51, "ligand's_intrinsic_charge_e": -0.3}, {"ligand": "dmpd", "count": 1, "binds": "by 5 of its 5 possible donor atoms", "distances_Å": {"Ru–C": [2.146, 2.147, 2.151, 2.152, 2.172]}, "sum_of_those_bonds'_orders": 2.1, "ligand's_intrinsic_charge_e": -0.36}], "angles_degrees": {"Cp–Ru–dmpd": [174]}, "centre's_charge_e": {"intrinsic": 0.66, "Bader": 0.68}, "dipole_moment_D": 1.22, "highest_filled_level_eV": -5.73, "orbital_gap_eV": 5.5, "zero_point_energy_kJ_per_mol": 646.4, "entropy_at_298_K_J_per_mol_K": 456, "strongest_harmonic_infrared_bands_[cm⁻¹,km/mol]": [[389, 29], [819, 44], [1054, 25], [3039, 68], [3132, 85]], "atoms_Å": "Ru 0.000 0.000 0.000; C -1.984 0.391 -0.827; C -1.289 -0.542 -1.655; C -0.147 0.135 -2.178; C -0.146 1.465 -1.686; C -1.282 1.623 -0.850; H -2.894 0.193 -0.283; H -1.594 -1.551 -1.878; H 0.590 -0.295 -2.839; H 0.593 2.220 -1.903; H -1.561 2.521 -0.321; C 1.656 -1.367 0.150; C 2.039 -0.095 0.663; C 3.173 0.669 0.043; C 1.272 0.551 1.672; C -0.007 0.139 2.142; C -0.820 1.126 2.928; C -0.563 -1.113 1.753; H 1.445 -2.201 0.802; H 2.164 -1.661 -0.764; H 4.118 0.397 0.524; H 3.265 0.421 -1.015; H 3.042 1.748 0.136; H 1.574 1.561 1.931; H -0.531 2.157 2.717; H -1.881 1.011 2.701; H -0.695 0.949 4.000; H -1.622 -1.228 1.968; H -0.010 -2.035 1.854"}}, {"species": "H2", "name": "hydrogen", "formula": "H2", "smiles": "[H][H]", "spin": "singlet"}, {"species": "RuCpH", "name": "(cyclopentadienyl)hydridoruthenium", "formula": "C5H6Ru", "spin": "singlet", "spins_tried": ["singlet", "triplet", "quintet"], "starts_relaxed": {"by the learned potential": 38, "by DFT, until clearly higher": 4}, "in_PBE0-D3(BJ)": {"bonds_to_the_centre": [{"ligand": "Cp", "count": 1, "binds": "by 5 of its 5 possible donor atoms", "distances_Å": {"Ru–C": [2.068, 2.069, 2.119, 2.121, 2.226]}, "sum_of_those_bonds'_orders": 2.44, "ligand's_intrinsic_charge_e": -0.13}, {"ligand": "H", "count": 1, "distances_Å": {"Ru–H": 1.659}, "bond_order": 0.72, "relaxed_force_constant_N_per_m": 192, "ligand's_intrinsic_charge_e": -0.33}], "angles_degrees": {"Cp–Ru–H": [132]}, "centre's_charge_e": {"intrinsic": 0.46, "Bader": 0.55}, "dipole_moment_D": 2.11, "highest_filled_level_eV": -5.67, "orbital_gap_eV": 3.92, "zero_point_energy_kJ_per_mol": 237.3, "entropy_at_298_K_J_per_mol_K": 320, "strongest_harmonic_infrared_bands_[cm⁻¹,km/mol]": [[457, 26], [581, 26], [649, 31], [819, 50], [1865, 440]], "atoms_Å": "Ru 0.000 0.000 0.000; C -0.100 -1.130 1.730; C -0.025 -1.984 0.585; C 1.234 -1.721 -0.058; C 1.962 -0.775 0.708; C 1.115 -0.362 1.767; H -0.908 -1.074 2.441; H -0.766 -2.698 0.263; H 1.573 -2.186 -0.972; H 2.941 -0.383 0.480; H 1.347 0.400 2.498; H -1.609 0.256 -0.311"}}, {"species": "Hdmpd", "name": "2,4-dimethyl-1,3-pentadiene", "formula": "C7H12", "smiles": "C=C(C)C=C(C)C", "spin": "singlet"}], "notes_on_the_results": {"doubts": ["ωB97M-V's reaction energy is 28 kJ/mol below CCSD(T)'s 289 (both electronic), so the main value is unsure."]}, "run_times": ["search over shapes, conformers and spins, with the learned potential OrbMol-v2, 4 runs (2 to 29 atoms): 10 to 229 s each on 4 vCPUs (AMD EPYC).", "PBE0-D3(BJ) relaxations and vibrations, in the DFT code (29 atoms): 720 s on 16 vCPUs (AMD EPYC).", "single points in four functionals, with PBE0's charges and bond orders, in the DFT code, 2 runs (29 to 31 atoms): 207 to 433 s each on 16 vCPUs (AMD EPYC).", "PBE0-D3(BJ) relaxations and vibrations, in the DFT code, 2 runs (2 to 12 atoms): 3 to 599 s each on 4 vCPUs (AMD EPYC).", "single points in four functionals, with PBE0's charges and bond orders, in the DFT code, 2 runs (2 to 12 atoms): 10 to 751 s each on 4 vCPUs (AMD EPYC).", "PBE0-D3(BJ) relaxations and vibrations, in the DFT code (19 atoms): 32 s on 8 vCPUs (AMD EPYC).", "single points in four functionals, with PBE0's charges and bond orders, in the DFT code (19 atoms): 45 s on 8 vCPUs (AMD EPYC).", "PBE0 single points without and with spin–orbit coupling, in the DFT code (29 atoms): 46 s on 8 vCPUs (AMD EPYC).", "CCSD(T) in a triple-zeta basis, and MP2 in a quadruple-zeta one, in the DFT code, 2 runs (29 to 31 atoms): 90 to 93 s each on one H200.", "PBE0 single points without and with spin–orbit coupling, in the DFT code, 3 runs (2 to 19 atoms): 3 to 23 s each on 4 vCPUs (AMD EPYC).", "CCSD(T) in a triple-zeta basis, and MP2 in a quadruple-zeta one, in the DFT code (2 atoms): 3 s on 4 vCPUs (AMD EPYC).", "CCSD(T) in a triple-zeta basis, and MP2 in a quadruple-zeta one, in the DFT code, 2 runs (12 to 19 atoms): 87 to 115 s each on 16 vCPUs (AMD EPYC).", "search for the saddle point, with the learned potential OrbMol-v2 (31 atoms): 780 s on 4 vCPUs (AMD EPYC).", "PBE0-D3(BJ) saddle search and vibrations, in the DFT code (31 atoms): 710 s on 16 vCPUs (AMD EPYC).", "PBE0 single points without and with spin–orbit coupling, in the DFT code (31 atoms): 35 s on 16 vCPUs (AMD EPYC)."]}